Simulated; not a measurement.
{"formula": "LaIr2GaSi", "space_group": "I4mm", "property": "Mössbauer parameters", "of": {"nucleus": "193Ir"}, "method": {"name": "r²SCAN", "program": "dft", "known_error": "These runs use's own PAW data, which differ from the ground state's."}, "notes": ["Spin–orbit coupling is left out, which can move the gradients at and beside Ir. In our tests it moved some heavy elements' by next to nothing, and Bi's in Bi₂Se₃ by over half."], "values": {"sites": {"Ir": {"isomer_shift_mm_per_s": -0.14, "quadrupole_splitting_mm_per_s": -0.79, "Vzz_1e21_V_per_m2": -4.81, "asymmetry": 0.64, "Vzz_axis": "at right angles to c"}}}, "structure": {"cell": {"a": 4.199, "c": 10.353}, "sites": [["La", "2a", 0, 0, 0], ["Ir", "4b", 0, 0.5, 0.2429], ["Ga", "2a", 0, 0, 0.3761], ["Si", "2a", 0, 0, 0.6351]], "relaxed_in": "r²SCAN", "starting_structure": "a calculated one from the Open Quantum Materials Database"}, "ground_state": {"method": "r²SCAN", "program": "dft", "energy_above_hull_meV_per_atom": 8, "magnetic_order": "none"}, "notes_on_the_results": {"notes": ["The parameters are for atoms at rest. Velocities are for the γ ray of 73 keV. The splitting has the sign of eQVzz, for the ground level's tabulated quadrupole moment Q of +751 mb (Stone, IAEA, INDC(NDS)-0833, 2021).", "By Löwdin's projections in the DFT code, Ir's d orbitals hold 8.06 electrons, and dxy + dx²−y² − (dxz + dyz)/2 − dz² is +0.11, with z along the axis of Vzz. These counts move charge from anions to cations, so they compare only between sites with like neighbours, and to about 0.03 electron. A positive imbalance makes Vzz more positive, but uneven p orbitals, which aren't counted, often outweigh it.", "The isomer shift is against Ir metal, from the density at the nucleus by a straight line that is fitted to the measured shifts of 7 sites. So few sites make the known error itself unsure, and five of them are complex ions, which we calculated in salts of our own choice.", "The remaining notes are on the crystal's structure and ground state.", "The crystal lies 8 meV per atom above another structure of this formula, one from OQMD in space group P4/nmm."]}, "run_times": {"this_property": ["r²SCAN single point with electric field gradients (5 atoms, 4,608 k-points): 74 s on 4 vCPUs (Intel Xeon).", "r²SCAN single point with electric field gradients on a coarser k-mesh as a check (5 atoms, 2,025 k-points): 56 s on 4 vCPUs (Intel Xeon).", "r²SCAN single point (5 atoms, 972 k-points): 19 s on 4 vCPUs (Intel Xeon).", "Together these used 9.9 vCPU-minutes."]}}